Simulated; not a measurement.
{"formula": "Ca2ScAu4Ga3", "space_group": "P-4m2", "property": "optical response and colour of a metal", "method": {"name": "r²SCAN", "program": "dft", "known_error": "In our tests on 21 metals, its reflectance near 633 nm missed the measured one by 4 percentage points in the median, but by 19 to 28 in copper, TiN and AuAl₂, and in an earlier test by 38 in VN."}, "notes": ["The spectrum is that of independent particles, without local fields or spin–orbit coupling. The free electrons' damping isn't calculated, but taken as 0.1 eV. The transitions between bands are smeared by 0.1 eV, and their lifetimes, which would smooth peaks and dips, are left out.", "A reflectance is a flat surface's at normal incidence, and the colour is that of its mirror reflection in daylight. They and ε are means over polarisations. The film is free-standing and has that mean ε, and the sunlight is AM1.5G. The sphere is far smaller than the wavelength, and a value for a range is a mean over photon energy.", "r²SCAN puts the filled d bands of Au too high, so any transitions from them begin too low, in a true metal by some tenths of an eV.", "The lowest plasmon is taken as the first energy at which ε₁ rises through zero with an ε₂ under 2, or under 5 if that zero is sharp. The strongest peak of energy loss can lie far higher. Over 8 eV ε₁ often grazes zero, so the plasmon can be many eV wide, and another zero could have counted. Its energy hasn't been tested against measurement."], "structure": {"cell": {"a": 4.345, "c": 11.13}, "sites": [["Ca", "2g", 0, 0.5, 0.2689], ["Sc", "1a", 0, 0, 0], ["Au", "1c", 0.5, 0.5, 0.5], ["Au", "1d", 0, 0, 0.5], ["Au", "2g", 0, 0.5, 0.8513], ["Ga", "1b", 0.5, 0.5, 0], ["Ga", "2g", 0, 0.5, 0.6274]], "relaxed_in": "r²SCAN", "starting_structure": "a calculated one from the Alexandria database"}, "values": {"unscreened_plasma_energy_of_free_electrons_eV": 4.04, "least_unscreened_plasma_energy_over_polarisations_eV": 3.08, "polarisation_of_plasmon_and_onset": "across c", "lowest_plasmon_eV": 11.42, "interband_onset_eV": null, "reflectance_percent": {"450 nm": 60, "550 nm": 60, "633 nm": 62, "650 nm": 62}, "permittivity_at_633_nm": {"ε1": -8.9, "ε2": 15}, "interband_ε2": {"0.5 eV": 80, "0.75 eV": 62, "1 eV": 36, "1.25 eV": 22, "1.5 eV": 22, "2 eV": 14, "3 eV": 6.9, "5 eV": 6.1}, "plasmonic_quality_−ε1/ε2_at_633_nm": 0.59, "colour_CIELAB": {"L*": 82, "a*": 0, "b*": 1, "C*": 1}, "sunlight_absorbed_by_an_opaque_piece_percent": 35, "daylight_through_a_10_nm_film_percent": 30, "width_of_hyperbolic_range_eV": 0.0, "absorption_of_a_small_sphere_in_water_um2_per_um3": {"400 to 700 nm": 23, "700 to 1350 nm": 5.6}, "mean_interband_ε2_from_800_to_2500_nm": 41}, "ground_state": {"method": "r²SCAN", "program": "dft", "energy_above_hull_meV_per_atom": 99, "magnetic_order": "none"}, "notes_on_the_results": {"notes": ["The free electrons' plasma energy is 4.04 eV (4.4 across c and 3.1 along c). The plasmon is given for light polarised across c, where the crystal conducts best. That polarisation's ε₁ first rises through zero at 4.36 eV, but with an ε₂ of 5.2 that is too damped to count as a plasmon. The lowest zero that is sharp, or has little loss, is the plasmon at 11.42 eV.", "Up to 8 eV, the mean ε₂ of the transitions between bands has a local peak of 7.4 at 5.4 eV. For light polarised across c, the ε₂ of the transitions between bands is already over 1 at 0.3 eV, the lowest energy that is looked at, so no onset is given. A clear window, in which it stays under 1 just above the plasmon, is looked for only where the plasmon lies under 5 eV.", "At 633 nm, by axis, ε is −3.0 + 15i across c and −21 + 15i along c. Depending on the polarisation, it reflects 53% across c and 79% along c, a contrast of 26 points.", "Between 0.5 and 5 eV, a small sphere of it in water absorbs with its most prominent peak at 4.24 eV, where its cross-section for each volume is 67 μm² per μm³ and ε is −0.67 + 4.7i. The sphere's plasmon needs ε₁ near −3.5 and a small ε₂.", "From 4.37 eV to 4.59 eV, ε₁ is negative for one polarisation and positive for another, and that is the widest of several such stretches. But to count as hyperbolic it has to be larger in size than ε₂ in both, and no such range is 0.05 eV wide. Within that stretch it comes nearest at 4.45 eV, where ε is 0.30 + 5.3i across c and −0.25 + 4.8i along c."]}, "run_times": {"this_property": ["r²SCAN single point with independent-particle optics (10 atoms, 294 k-points, 147-point k-mesh for the optics, 152 bands, k·p interpolation between the k-points): 2.5 min on 4 vCPUs (Intel Xeon)."]}}